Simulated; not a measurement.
{"formula": "SmTiO3Cl", "space_group": "C2/m", "property": "dielectric response", "method": {"name": "r²SCAN perturbation theory, at 0 K", "program": "our DFT code", "known_error": "In our tests against measurements, in r²SCAN, electronic permittivities under 5, in transition metals' compounds, were typically 10% off (4 crystals), and static ones from 20 to 40 were 16% off (20, mostly measured at room temperature); in oxides with 4f in the core, three electronic ones were within 7%."}, "notes": ["The indices and the reflectance, at normal incidence, hold well below the gap and above the vibrations, and the polarisability is by Clausius and Mossotti's relation. A single permittivity is a mean over directions, and the single index and the reflectance follow from the mean electronic permittivity. The principal indices are listed lowest first, and the birefringence is their spread.", "Tensors have x along a and y in the plane of a and b, and a Born tensor is that of the atom at its site's listed position, with a row for each direction of the field. An element's sites are numbered in the structure's order.", "The listed frequencies are harmonic, at Γ and transverse, with each degenerate set given once. Stability away from Γ wasn't calculated.", "The remaining notes are on the crystal's structure and ground state.", "Sm is calculated as trivalent, with its 4f electrons held in the core, so their moment and levels are left out. Its PAW file is pslibrary's, regenerated with an added f projector that was set by agreement with VASP.", "Sm's empty 4f level may really lie below the conduction band, and narrow the gap.", "The gap in r²SCAN is usually too narrow, unless a real 4f level lies inside it."], "values": {"static_permittivity": 36.5, "electronic_permittivity": 4.29, "ionic_permittivity": 32.2, "refractive_index": 2.07, "principal_refractive_indices": [2.005, 2.098, 2.113], "birefringence": 0.108, "reflectance_below_the_gap": 0.122, "electronic_polarisability_Å3_per_formula_unit": 11.6, "static_permittivity_tensor": [[17.2, 0, 0.1], [0, 80.7, 0], [0.1, 0, 11.6]], "electronic_permittivity_tensor": [[4.44, 0, -0.11], [0, 4.4, 0], [-0.11, 0, 4.05]], "born_charges_e": [{"site": "Sm", "mean": 4.09, "tensor": [[3.77, 0, 0.39], [0, 4.34, 0], [0.02, 0, 4.16]]}, {"site": "Ti", "mean": 5.14, "tensor": [[6.01, 0, -0.81], [0, 5.47, 0], [-0.32, 0, 3.94]]}, {"site": "O1", "mean": -2.68, "tensor": [[-2.12, 0, -0.31], [0, -4.41, 0], [-0.34, 0, -1.5]]}, {"site": "O2", "mean": -2.62, "tensor": [[-2.0, 0, 1.22], [0, -3.26, 0], [0.91, 0, -2.61]]}, {"site": "O3", "mean": -2.58, "tensor": [[-4.31, 0, -0.53], [0, -1.03, 0], [-0.35, 0, -2.39]]}, {"site": "Cl", "mean": -1.36, "tensor": [[-1.36, 0, 0.04], [0, -1.1, 0], [0.08, 0, -1.61]]}], "infrared_active_frequencies_cm-1": [74, 129, 133, 172, 181, 197, 227, 301, 321, 324, 406, 554, 557, 576, 720], "permittivity_that_each_adds": [20.1, 0.25, 1.32, 0.28, 1.31, 0.78, 3.56, 0.37, 1.35, 1.39, 0.16, 0.52, 0.12, 0.48, 0.24], "other_optical_frequencies_cm-1": [48, 85, 89, 143, 153, 184, 194, 198, 227, 295, 318, 399, 461, 466, 473, 588, 626, 761], "highest_polar_longitudinal_frequency_cm-1": 807}, "structure": {"cell": {"a": 9.767, "b": 3.945, "c": 10.098, "beta": 106.68}, "sites": [["Sm", "4i", 0.22, 0, 0.2055], ["Ti", "4i", 0.3794, 0, 0.5659], ["O", "4i", 0.1682, 0, 0.4385], ["O", "4i", 0.3519, 0, 0.7408], ["O", "4i", 0.4235, 0, 0.3793], ["Cl", "4i", 0.1124, 0, 0.9033]], "relaxed_in": "r²SCAN", "starting_structure": "a measured one from the Crystallography Open Database"}, "ground_state": {"method": "r²SCAN", "program": "our DFT code", "energy_above_hull_meV_per_atom": 0, "magnetic_order_without_4f_moments": "none"}, "notes_on_the_results": {"notes": ["Of the 32.2 that the ions add to the mean permittivity, 20.1 comes from the vibration at 74 cm⁻¹ (kinetic energy 79% Ti and 14% Sm) and 3.56 from that at 227 cm⁻¹ (87% O). The polar vibrations' mean frequency, weighted by what each adds and taken over inverse squares, is 90 cm⁻¹.", "The lowest optical vibration's kinetic energy is 92% Ti, and the highest one's 94% O.", "The structure's symmetry forbids piezoelectricity."]}, "run_times": {"this_property": ["Our DFT code, r²SCAN DFPT Γ-point phonons, permittivity and Born charges with their ground state (12 atoms, 48 k-points, 192-point k-mesh for the field's response in a reduced basis, 320-point k-mesh for the sum of the electric susceptibility): 5.6 min on 16 vCPUs (AMD EPYC)."]}}